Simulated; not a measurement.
{"formula": "VMoGe4", "space_group": "C2/m", "property": "magnetic moments under pressure", "method": {"name": "r²SCAN, from cells of slightly less and more volume with the shape and atoms relaxed, at 0 K", "program": "dft", "known_error": "In our tests of r²SCAN on three strongly magnetic metals, the net moment's fall with pressure was within 12% of the measured one in two of them, but three times too small in YFe₂, and in 29 crystals whose d ln m/d ln V was 1 or more, another meta-GGA found no magnetic order in half, and typically differed by a factor of two in the rest."}, "notes": ["The remaining notes are on the crystal's structure and ground state.", "r²SCAN can give a metal moments that are too large, or that the real one lacks, and can choose the wrong order."], "structure": {"cell": {"a": 8.832, "b": 3.304, "c": 6.566, "beta": 111.83}, "sites": [["V", "2a", 0, 0, 0], ["Mo", "2c", 0, 0, 0.5], ["Ge", "4i", 0.3389, 0, 0.1665], ["Ge", "4i", 0.3387, 0, 0.6725]], "relaxed_in": "r²SCAN", "starting_structure": "a calculated one from the Alexandria database"}, "values": {"log_moment_slope_with_log_volume": 7.65, "hydrostatic_bulk_modulus_GPa": 149}, "ground_state": {"method": "r²SCAN", "program": "dft", "energy_above_hull_meV_per_atom": 92, "magnetic_order": "antiferromagnetic"}, "notes_on_the_results": {"notes": ["With 2% less and more volume (steps of 0.02 in ln V), and the shape and atoms relaxed, in the same magnetic order, the pressure changes by +3.10 and −2.86 GPa, which is a bulk modulus of 149 GPa. Each 1% of volume changes a by 0.31%, b by 0.34% and c by 0.34%, and the angles too.", "The integral of the spin density's size, which is 0.17 μB per atom, changes by −18.17% when squeezed and by +12.42% when stretched, so d ln m/d ln V is 7.65."]}, "run_times": {"this_property": ["r²SCAN relaxation in a fixed cell, 7 runs (12 atoms, 480 k-points, spin-polarised): from 51 s (2 steps) to 96 s (3 steps) on 16 vCPUs (Intel Xeon), summing to 9.3 min."]}}